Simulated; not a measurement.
{"formula": "NaN2HO6", "space_group": "C2/c", "property": "refractive index and optical absorption", "method": {"name": "r²SCAN by independent particles, moved to HSE06's gap, without excitons, local fields, phonons or spin–orbit coupling", "program": "dft", "known_error": "In our tests on 54 crystals with direct gaps over 1.2 eV, it missed the refractive index measured below the gap by 3% on average, while Abbe numbers were about a quarter too high, and absorption near the edge was often only half the measured."}, "notes": ["Local fields, which are strong in a molecule or a molecular ion, would lower the index most along its bonds, and can halve the birefringence.", "The nitrate ion also absorbs light near 4.1 eV, by an excitation within the ion, which a band gap leaves out (in water at 303 nm: Holliman et al., 2017, Sci. Rep. 7, 11105).", "Coordinates of k are in the reciprocal axes of the conventional cell.", "The remaining notes are on the crystal's structure and ground state.", "The gap in r²SCAN is typically 20 to 30% too narrow, by our tests."], "values": {"refractive_index_at_long_wavelengths": 1.59, "electronic_permittivity": 2.52, "refractive_index_at_589_nm": 1.61, "refractive_index_at_589_nm_by_polarisation": {"at 23° from c": 1.42, "along b": 1.63, "at 16° from a": 1.76}, "birefringence_at_long_wavelengths": 0.316, "birefringence_at_589_nm": 0.336, "abbe_number": 39, "onset_of_direct_absorption_at_1_per_μm_eV": 5.51, "onset_above_band_gap_eV": 0.05, "onset_of_direct_absorption_at_10_per_μm_eV": 6.3, "direct_absorption_at_589_nm_per_μm": 0, "efficiency_of_an_ideal_solar_cell_0.5_μm_thick_by_direct_absorption_percent": 0.0}, "structure": {"cell": {"a": 10.496, "b": 7.831, "c": 7.132, "beta": 129.5}, "sites": [["Na", "4e", 0, 0.1776, 0.25], ["N", "8f", 0.2212, 0.4449, 0.8627], ["H", "4e", 0, 0.6556, 0.25], ["O", "8f", 0.1095, 0.3274, 0.7375], ["O", "8f", 0.1415, 0.0803, 0.0757], ["O", "8f", 0.1872, 0.4238, 0.418]], "relaxed_in": "r²SCAN", "starting_structure": "a calculated one from the Alexandria database"}, "ground_state": {"method": "r²SCAN", "program": "dft", "energy_above_hull_meV_per_atom": 25, "magnetic_order": "none"}, "notes_on_the_results": {"notes": ["Every transition is moved up by 1.51 eV, which makes the least direct gap 5.51 eV, as in HSE06. The band gap in HSE06 is 5.47 eV, and without phonons nothing is absorbed between the two.", "The transition across r²SCAN's least direct gap, at a point near k = (0.39, 0.63, −0.06), is weak: its Kane energy 2|p|²/m is 0.03 eV, as a mean over polarisations. The first transition at that point whose mean Kane energy is 1 eV or more lies 1.38 eV higher.", "Some polarisation reaches 1 per μm at 5.51 eV, and at 5.67 eV all of them do, a spread of 0.16 eV. The first polarisation lies at 7° from a and the last along b, 90° apart.", "Up to 13 eV, the mean ε₂, smoothed by 0.1 eV, has a peak of 5.5 at 7.5 eV.", "The onsets share the error of HSE06's gap. In our tests on crystals other than halides to which it gave 4 to 6 eV, HSE06 missed 14 measured band gaps by 0.4 eV on average, nearly always too narrow, and 28 edges of absorption by as much, either way."]}, "run_times": {"this_property": ["HSE06 single point with band energies (20 atoms, 3×3×3 k-mesh, bands at 6 k-points): 29 s on 16 vCPUs (Intel Xeon).", "r²SCAN single point with independent-particle optics (20 atoms, 72 k-points, 36-point k-mesh for the optics, 109 bands, k·p interpolation between the k-points): 33 s on 4 vCPUs (Intel Xeon).", "r²SCAN single point with independent-particle optics (20 atoms, 72 k-points, 1 k-point for the optics, 33 empty bands): 28 s on 4 vCPUs (Intel Xeon).", "Together these used 12 vCPU-minutes."]}}